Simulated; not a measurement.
{"formula": "TiB", "space_group": "Pnma", "property": "relaxed structure and ground state", "method": {"name": "BEEF-vdW", "program": "VASP 6.6.1", "in_general": "The crystal is relaxed with density functional theory in VASP, a plane-wave PAW code, using BEEF-vdW, a nonlocal van der Waals functional that was trained on molecules, solids and surfaces, with spin. DFT starts from a learned potential's guess (PET-MAD or PET-OMat) where that lies near the starting structure, and from the starting structure too where the guess goes far. A few collinear magnetic orders are tried wherever a moment survives, and the relaxation keeps the starting symmetry unless such an order lowers it. All this is at 0 K, for perfectly ordered crystals, without zero-point energy, spin–orbit coupling or a Hubbard U. VASP gives the energies, forces and stresses, and our own optimiser moves the atoms and the cell, with the stress corrected for the finite cutoff."}, "values": {"volume_Å3_per_atom": 10.62, "density_g_per_cm3": 4.59, "formation_energy_eV_per_atom": -0.838, "band_gap_eV": 0.0, "magnetic_order": "none"}, "structure": {"cell": {"a": 6.108, "b": 3.051, "c": 4.559}, "sites": [["Ti", "4c", 0.1773, 0.25, 0.1217], ["B", "4c", 0.0303, 0.25, 0.5997]], "relaxed_in": "BEEF-vdW", "starting_structure": "a measured one from the Crystallography Open Database", "before_relaxation": {"space_group": "Pnma", "cell": {"a": 6.12, "b": 3.06, "c": 4.56}, "sites": [["Ti", "4c", 0.177, 0.25, 0.123], ["B", "4c", 0.029, 0.25, 0.603]]}}, "measured": ["Measured at an unlisted temperature: a = 6.120 Å, b = 3.060 Å and c = 4.560 Å (Wyckoff, Crystal Structures, volume 1, 1963; COD 9008946). The relaxed volume is 0.5% smaller. In the measured cell, the relaxed fractional coordinates put every atom within 0.02 Å of its measured place."], "notes_on_the_results": {"notes": ["Relaxed TiB: space group Pnma, 8 atoms in the primitive cell, 10.62 Å³ per atom, 4.59 g/cm³", "Neighbours: Ti has 7 B at 2.35 to 2.54 Å and 10 Ti at 2.87 to 3.27 Å. B has 2 B at 1.81 Å (114° apart) and 7 Ti at 2.35 to 2.54 Å.", "Formation energy: −0.838 eV per atom, from hcp Ti (space group P6_3/mmc) and α-rhombohedral B (space group R-3m).", "Magnetism: no moments. No lower state came from starting with parallel spins.", "Band gap (BEEF-vdW): none, so it is a metal. The density of states at the Fermi level, averaged over about 0.1 eV, is 0.50 per eV per atom."]}, "run_times": {"this_calculation": ["VASP, BEEF-vdW single point, 4 runs (8 atoms): from 35 s (280 k-points, light settings) to 78 s (540 k-points) on 16 vCPUs (AMD EPYC), summing to 3.3 min.", "The learned potential PET-OMat, finite-difference Hessian to precondition DFT's relaxation, 2 runs (8 atoms): 8 s each on 4 vCPUs (Intel Xeon).", "VASP, BEEF-vdW relaxation, 2 runs (8 atoms): 2.7 min (240 k-points, 4 steps) and 3.3 min (540 k-points, 3 steps) on 16 vCPUs (AMD EPYC).", "VASP, BEEF-vdW single point with band energies (8 atoms, 500 k-points, bands at 212 k-points): 2.3 min on 16 vCPUs (AMD EPYC).", "Together these used 3.1 vCPU-hours."]}}